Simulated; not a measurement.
{"step": "NH2* + NH* → NH3* + N*", "face": "Rh(211)", "about": "Part of a network of reactions for the thermal atomic layer deposition of Rh on itself. The slab was cut from the crystal at rev-vdW-DF2's lattice (a = 3.811 Å), and is 8.4 Å thick, with its lowest 50% of atoms held. It has (111) terraces three atoms wide, between (100) steps. In rev-vdW-DF2's tests of this slab with Cl, CO and an adatom, a finer k-mesh than the energies' moved an energy of adsorption by up to 0.02 eV (1.3%), a wider cell (where the site was the same) by 0.006 eV (0.4%), and more held layers by 0.03 eV (1.7%), where the percentages are of those energies' mean size. The clean slab has no moment in rev-vdW-DF2, but r²SCAN+rVV10 has a magnetic state that is 2 meV an atom lower, which isn't used.", "method": "Plane-wave PAW DFT in our DFT code. rev-vdW-DF2 made the structures and vibrations, from starts that learned potentials proposed, and r²SCAN+rVV10, optB88-vdW and RPBE are single points on those structures. optB88-vdW is close kin to rev-vdW-DF2, so their agreement shows little, and RPBE has no dispersion, so it binds large fragments too weakly. A star marks what is adsorbed. Each fragment is alone in its cell on a clean face, where a film that grows is crowded and rough. Energies are electronic, with no zero-point energy unless they say so. The slab is Rh72, with its lowest 36 atoms held, in a cell of 1.07 nm² by 25 Å, with a dipole correction. Its k-mesh is 2×2 shifted for structures and 3×3 for energies, which are extrapolated from a Gaussian smearing of 0.2 eV. Each energy had a search for lower electronic states. rev-vdW-DF2's also tested for a magnet, and the other methods have spin only where it found one. Wavenumbers are with the slab held still, so by the reduced mass the stretch of a bond to one of its atoms is too low, by up to about half where that atom is much the lighter. Reactants and products are each at their lowest found, and apart, from runs that aren't among those timed here. Atoms count as bonded within 1.22 times the sum of their covalent radii plus 0.1 Å, and hollows of different stacking aren't told apart.", "search": "The learned potential PET-MAD began 18 scans and 40 guesses with the bonds half made, and refined the lowest, which it also tried at 24 other places. Another learned potential climbed from 32 copies of the lowest tops. DFT tried 4 of the lowest paths, and a lower one may exist. Moves between sites and conformers are taken to be faster than the step. One calculator jumped between all these structures, which is the likely cause of any warning on its trajectory's energy.", "known_errors": ["Against 15 barriers of small molecules on Ru, Rh, Ir and NiAl, derived from measurements (three are those of functionals that match molecular beams, one of them RPBE), the mean absolute error was 0.41 eV (46% of the mean size) in rev-vdW-DF2, 0.50 (55%) in r²SCAN+rVV10, 0.35 (39%) in optB88-vdW and 0.16 (18%) in RPBE. On average rev-vdW-DF2 put the 7 from the gas 0.56 eV (77%) too low, the 5 splittings on the surface 0.29 eV (31%) too low and the 3 recombinations 0.28 eV (22%) too high. In rev-vdW-DF2, 29 differences between them of over 0.2 eV (0.87 on average) were 58% off, and 86% had the right sign. So rev-vdW-DF2 missed our pass mark (0.2 eV and 25%, with differences under 50% off and 85% right in sign). RPBE met it. Trends between faces are barely tested. No measured case had a halogen, a precursor or a large ligand, or was on Mo or a silicide.", "A random 162 steps were searched again on PET-MAD alone, about three times as hard and from another seed. In rev-vdW-DF2 its top was over 0.1 eV lower (about 14% of a typical barrier) in 24, and that much higher in 11. Only 10 of the lower ones were converged saddles that lead to the products, and those were at most 0.5 eV lower.", "As a test of the program alone, VASP made r²SCAN+rVV10 single points on the same structures for 1099 steps of smaller fragments without spin. Its barriers differed from our DFT code's by a mean 0.004 eV (0.6% of their mean size), and by at most 0.03."], "outcome": "The top is a saddle that was converged on DFT's forces, with a negative curvature along its mode. DFT relaxations from its two sides gave the structures before and after it. Those could stop at 0.05 eV/Å, so either may be a shelf and no true minimum.", "top_above_the_reactants_eV": {"rev-vdW-DF2": 1.15, "r²SCAN+rVV10": 1.22, "optB88-vdW": 1.15, "RPBE": 1.18, "range": "0.07 eV, 6% of their mean size (0.07 eV without RPBE)"}, "reaction_energy_eV": {"rev-vdW-DF2": 0.22, "r²SCAN+rVV10": 0.21, "optB88-vdW": 0.22, "RPBE": 0.14, "range": "0.08 eV, 41% of their mean size (0.01 eV without RPBE)", "signs": "agree"}, "rates": {"about": "By transition-state theory, at kT/h over the highest in free energy of the top and the two sides, with no tunnelling, diffusion or count of equivalent paths. Where two fragments meet, a constant is per site, and is to be multiplied by both coverages. The adsorbate's atoms vibrate harmonically on a rigid slab, with imaginary modes and those under 50 cm⁻¹ raised to that, which understates the entropy of what is loosely bound.", "°C": [200, 300, 400], "forward": {"rev-vdW-DF2_zero_point_change_to_the_top_eV": -0.09, "rev-vdW-DF2_prefactor_over_the_top_at_300_°C_per_s": "7.3e+12", "log10_rate_constant_per_s": {"rev-vdW-DF2": [1.5, 3.5, 4.9], "r²SCAN+rVV10": [0.8, 2.9, 4.4], "optB88-vdW": [1.5, 3.5, 4.9], "RPBE": [1.2, 3.2, 4.7], "range": [0.7, 0.6, 0.5], "range_without_RPBE": [0.7, 0.6, 0.5]}}, "backward": {"rev-vdW-DF2_zero_point_change_to_the_top_eV": -0.12, "rev-vdW-DF2_prefactor_over_the_top_at_300_°C_per_s": "2.9e+11", "log10_rate_constant_per_s": {"rev-vdW-DF2": [2.8, 4.3, 5.3], "r²SCAN+rVV10": [1.9, 3.6, 4.8], "optB88-vdW": [2.8, 4.3, 5.4], "RPBE": [1.6, 3.3, 4.5], "range": [1.2, 1.0, 0.9], "range_without_RPBE": [0.9, 0.7, 0.6]}}}, "in_rev-vdW-DF2": {"apart": {"NH2*": "N to 2 Rh", "NH*": "N to 3 Rh", "NH3*": "N to 1 Rh", "N*": "N to 3 Rh"}, "along_the_path": {"before": {"eV_against_the_top_on_the_structures_mesh": 0.0, "parting_N4–H5_Å": 1.06, "forming_N1–H5_Å": 1.95, "bonded": "N to 1 Rh; N to 3 Rh"}, "top": {"eV_against_the_top_on_the_structures_mesh": 0.0, "parting_N4–H5_Å": 1.11, "forming_N1–H5_Å": 1.65, "bonded": "N to 1 Rh; N to 3 Rh"}, "after": {"eV_against_the_top_on_the_structures_mesh": -0.65, "parting_N4–H5_Å": 2.06, "forming_N1–H5_Å": 1.04, "bonded": "N to 1 Rh; N to 3 Rh"}}, "at_the_top": {"bonds_to_the_slab_Å": {"N1–Rh(s)": [2.02], "N4–Rh(s)": [1.95, 1.95, 1.98]}, "own_bonds_Å": {"N1–H2": 1.03, "N1–H3": 1.03, "N4–H5": 1.11}, "bader_charge_e": -0.71, "bader_charges_e": {"N1": -1.0, "H2": 0.35, "H3": 0.35, "N4": -0.88, "H5": 0.47}, "work_function_eV": {"clean": 5.15, "with_it": 4.76}, "d_band_centre_of_the_bonded_atoms_when_clean_eV": -1.8, "largest_move_of_a_slab_atom_Å": 0.13, "wavenumbers_cm-1": "149i 95 291 415 452 459 529 655 706 868 1130 1451 2033 3323 3421", "structure_Å": "N1 0.00 0.00 1.74; H2 0.52 -0.64 2.35; H3 -0.74 0.44 2.30; N4 1.41 1.70 0.23; H5 0.97 1.16 1.09; Rh(s) -0.72 -0.91 0.09; Rh(s) 0.68 0.81 -1.38; Rh(s) 1.03 3.43 -0.60; Rh(s) 3.18 1.67 -0.60"}}, "run_times": ["a search for a fragment's poses with the learned potential PET-MAD (75 atoms): 101 s on 16 vCPUs (Intel Xeon).", "a search for a step's saddles with the learned potential PET-MAD (77 atoms): 894 s on 16 vCPUs (Intel Xeon 6975P-C).", "rev-vdW-DF2 search for a saddle and its ends in our DFT code, with the learned potential PET-MAD choosing the steps, 2 runs (77 atoms): 936 to 4,159 s each on 16 vCPUs (AMD EPYC 9755).", "rev-vdW-DF2 relaxation of a slab in our DFT code (72 atoms): 34 s on 16 vCPUs (AMD EPYC).", "rev-vdW-DF2 single point on a slab in our DFT code, with a search for lower electronic states, 3 runs (72 to 77 atoms): 25 to 691 s each on 16 vCPUs (AMD EPYC, AMD EPYC 9755).", "r²SCAN+rVV10 single point on a slab in our DFT code, with a search for lower electronic states, 2 runs (72 to 77 atoms): 122 to 283 s each on 16 vCPUs (AMD EPYC, Intel Xeon 6975P-C).", "optB88-vdW single point on a slab in our DFT code, with a search for lower electronic states, 2 runs (72 to 77 atoms): 38 to 118 s each on 16 vCPUs (AMD EPYC, Intel Xeon Platinum 8488C).", "RPBE single point on a slab in our DFT code, with a search for lower electronic states, 2 runs (72 to 77 atoms): 29 to 54 s each on 16 vCPUs (AMD EPYC, Intel Xeon 6975P-C).", "searches for saddles and their ends with a learned potential, and not DFT (77 atoms): 35 s on one shared H100.", "rev-vdW-DF2 force constants of an adsorbate by finite differences in our DFT code (77 atoms): 1,130 s on 16 vCPUs (AMD EPYC 9755)."]}